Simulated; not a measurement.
{"formula": "C13H8BBr9N6Pd", "space_group": "P-1", "property": "electric field gradients and quadrupole couplings", "method": {"name": "r²SCAN+rVV10", "program": "dft", "known_error": "In our tests on 74 crystals, 83 quadrupole couplings of various elements lay typically 10% from the measured ones, and within 25% four times in five, though small ones can be far off."}, "notes": ["The gradients are for atoms at rest. Vzz is the tensor's principal value of largest size. A coupling is the size of eQVzz/h, for the isotope's tabulated quadrupole moment Q (Stone, IAEA, INDC(NDS)-0833, 2021). A site's number counts its element's sites in the structure's order.", "Our tests had no ²H, and no ¹⁴N in a molecule. Where water or a CH₃, NH₃ or NH₄ group turns, a measured coupling is an average, and can be far smaller.", "The remaining notes are on the crystal's structure and ground state.", "In a crystal of molecules, the gap in r²SCAN+rVV10 was typically 35 to 45% narrower than by G₀W₀ in our tests."], "caution": "Some of these results are doubtful; see the notes after them.", "structure": {"cell": {"a": 10.136, "b": 10.27, "c": 12.521, "alpha": 102.07, "beta": 91.4, "gamma": 105.07}, "sites": [["Pd", "2i", 0.2207, 0.287, 0.166], ["B", "2i", 0.3092, 0.079, 0.3003], ["C", "2i", 0.0044, 0.8345, 0.6242], ["C", "2i", 0.0332, 0.2942, 0.0933], ["C", "2i", 0.0536, 0.9766, 0.6293], ["C", "2i", 0.058, 0.9734, 0.341], ["C", "2i", 0.1281, 0.426, 0.1075], ["C", "2i", 0.1854, 0.4835, 0.2169], ["C", "2i", 0.1835, 0.4853, 0.0131], ["C", "2i", 0.2422, 0.0153, 0.0046], ["C", "2i", 0.313, 0.915, 0.0037], ["C", "2i", 0.3488, 0.9268, 0.1135], ["C", "2i", 0.417, 0.5875, 0.6098], ["C", "2i", 0.4883, 0.7151, 0.5922], ["C", "2i", 0.4873, 0.5758, 0.7032], ["N", "2i", 0.1253, 0.1999, 0.3529], ["N", "2i", 0.164, 0.0806, 0.3323], ["N", "2i", 0.2356, 0.0825, 0.1066], ["N", "2i", 0.3014, 0.0267, 0.1743], ["N", "2i", 0.4057, 0.3148, 0.2619], ["N", "2i", 0.4061, 0.2271, 0.3301], ["H", "2i", -0.0017, 0.2329, 0.0111], ["H", "2i", 0.0347, 0.7281, 0.8431], ["H", "2i", 0.1229, 0.4665, 0.2846], ["H", "2i", 0.1327, 0.5641, 1.0017], ["H", "2i", 0.1642, 0.4063, 0.937], ["H", "2i", 0.2731, 0.5739, 0.234], ["H", "2i", 0.2931, 0.5361, 0.028], ["H", "2i", 0.3533, 0.0049, 0.3444], ["Br", "2i", 0.0681, 0.7911, 0.3117], ["Br", "2i", 0.0989, 0.6993, 0.594], ["Br", "2i", 0.1627, 0.0538, 0.8842], ["Br", "2i", 0.2264, 0.0751, 0.6028], ["Br", "2i", 0.2735, 0.4545, 0.5225], ["Br", "2i", 0.3525, 0.7944, 0.8842], ["Br", "2i", 0.4491, 0.8284, 0.1735], ["Br", "2i", 0.4355, 0.4386, 0.7818], ["Br", "2i", 0.4506, 0.7971, 0.4807]], "relaxed_in": "r²SCAN+rVV10", "starting_structure": "a measured one from the Crystallography Open Database"}, "values": {"sites": {"Pd": {"Vzz_1e21_V_per_m2": null}, "B": {"Vzz_1e21_V_per_m2": -1.75, "asymmetry": 0.16, "isotope": "11B", "quadrupole_coupling_size_MHz": 1.72, "highest_NQR_line_MHz": 0.863}, "C1": {"Vzz_1e21_V_per_m2": 1.93, "asymmetry": 0.47}, "C2": {"Vzz_1e21_V_per_m2": 2.44, "asymmetry": 0.17}, "C3": {"Vzz_1e21_V_per_m2": 2.5, "asymmetry": 0.05}, "C4": {"Vzz_1e21_V_per_m2": 2.45, "asymmetry": 0.09}, "C5": {"Vzz_1e21_V_per_m2": 4.44, "asymmetry": 0.11}, "C6": {"Vzz_1e21_V_per_m2": 2.53, "asymmetry": 0.18}, "C7": {"Vzz_1e21_V_per_m2": 0.91, "asymmetry": 0.43}, "C8": {"Vzz_1e21_V_per_m2": 1.78, "asymmetry": 0.54}, "C9": {"Vzz_1e21_V_per_m2": 2.56, "asymmetry": 0.03}, "C10": {"Vzz_1e21_V_per_m2": 2.08, "asymmetry": 0.35}, "C11": {"Vzz_1e21_V_per_m2": 2.18, "asymmetry": 0.06}, "C12": {"Vzz_1e21_V_per_m2": 2.14, "asymmetry": 0.32}, "C13": {"Vzz_1e21_V_per_m2": 2.06, "asymmetry": 0.42}, "N1": {"Vzz_1e21_V_per_m2": 7.97, "asymmetry": 0.96, "isotope": "14N", "quadrupole_coupling_size_MHz": 3.94, "highest_NQR_line_MHz": 3.9}, "N2": {"Vzz_1e21_V_per_m2": 6.49, "asymmetry": 0.67, "isotope": "14N", "quadrupole_coupling_size_MHz": 3.21, "highest_NQR_line_MHz": 2.95}, "N3": {"Vzz_1e21_V_per_m2": 7.63, "asymmetry": 0.31, "isotope": "14N", "quadrupole_coupling_size_MHz": 3.77, "highest_NQR_line_MHz": 3.12}, "N4": {"Vzz_1e21_V_per_m2": 7.12, "asymmetry": 0.59, "isotope": "14N", "quadrupole_coupling_size_MHz": 3.52, "highest_NQR_line_MHz": 3.16}, "N5": {"Vzz_1e21_V_per_m2": 7.65, "asymmetry": 0.39, "isotope": "14N", "quadrupole_coupling_size_MHz": 3.78, "highest_NQR_line_MHz": 3.2}, "N6": {"Vzz_1e21_V_per_m2": 7.13, "asymmetry": 0.65, "isotope": "14N", "quadrupole_coupling_size_MHz": 3.53, "highest_NQR_line_MHz": 3.22}, "H1": {"Vzz_1e21_V_per_m2": 2.88, "asymmetry": 0.05, "isotope": "2H", "quadrupole_coupling_size_MHz": 0.199, "highest_NQR_line_MHz": 0.152}, "H2": {"Vzz_1e21_V_per_m2": 2.84, "asymmetry": 0.07, "isotope": "2H", "quadrupole_coupling_size_MHz": 0.196, "highest_NQR_line_MHz": 0.15}, "H3": {"Vzz_1e21_V_per_m2": 2.83, "asymmetry": 0.06, "isotope": "2H", "quadrupole_coupling_size_MHz": 0.196, "highest_NQR_line_MHz": 0.15}, "H4": {"Vzz_1e21_V_per_m2": 2.76, "asymmetry": 0.03, "isotope": "2H", "quadrupole_coupling_size_MHz": 0.191, "highest_NQR_line_MHz": 0.144}, "H5": {"Vzz_1e21_V_per_m2": 2.79, "asymmetry": 0.04, "isotope": "2H", "quadrupole_coupling_size_MHz": 0.193, "highest_NQR_line_MHz": 0.147}, "H6": {"Vzz_1e21_V_per_m2": 2.88, "asymmetry": 0.04, "isotope": "2H", "quadrupole_coupling_size_MHz": 0.199, "highest_NQR_line_MHz": 0.151}, "H7": {"Vzz_1e21_V_per_m2": 2.8, "asymmetry": 0.03, "isotope": "2H", "quadrupole_coupling_size_MHz": 0.193, "highest_NQR_line_MHz": 0.147}, "H8": {"Vzz_1e21_V_per_m2": 1.89, "asymmetry": 0.01, "isotope": "2H", "quadrupole_coupling_size_MHz": 0.131, "highest_NQR_line_MHz": 0.099}, "Br1": {"Vzz_1e21_V_per_m2": 80.5, "asymmetry": 0.09, "Vzz_axis": "towards a neighbouring C", "isotope": "79Br", "quadrupole_coupling_size_MHz": 601, "highest_NQR_line_MHz": 301}, "Br2": {"Vzz_1e21_V_per_m2": 78.9, "asymmetry": 0.07, "Vzz_axis": "towards a neighbouring C", "isotope": "79Br", "quadrupole_coupling_size_MHz": 589, "highest_NQR_line_MHz": 295}, "Br3": {"Vzz_1e21_V_per_m2": 81.1, "asymmetry": 0.08, "Vzz_axis": "towards a neighbouring C", "isotope": "79Br", "quadrupole_coupling_size_MHz": 605, "highest_NQR_line_MHz": 303}, "Br4": {"Vzz_1e21_V_per_m2": 82.3, "asymmetry": 0.05, "Vzz_axis": "towards a neighbouring C", "isotope": "79Br", "quadrupole_coupling_size_MHz": 614, "highest_NQR_line_MHz": 307}, "Br5": {"Vzz_1e21_V_per_m2": 84.0, "asymmetry": 0.06, "Vzz_axis": "towards a neighbouring C", "isotope": "79Br", "quadrupole_coupling_size_MHz": 627, "highest_NQR_line_MHz": 314}, "Br6": {"Vzz_1e21_V_per_m2": 83.2, "asymmetry": 0.05, "Vzz_axis": "towards a neighbouring C", "isotope": "79Br", "quadrupole_coupling_size_MHz": 621, "highest_NQR_line_MHz": 311}, "Br7": {"Vzz_1e21_V_per_m2": 82.2, "asymmetry": 0.08, "Vzz_axis": "towards a neighbouring C", "isotope": "79Br", "quadrupole_coupling_size_MHz": 613, "highest_NQR_line_MHz": 307}, "Br8": {"Vzz_1e21_V_per_m2": 80.4, "asymmetry": 0.09, "Vzz_axis": "towards a neighbouring C", "isotope": "79Br", "quadrupole_coupling_size_MHz": 600, "highest_NQR_line_MHz": 301}, "Br9": {"Vzz_1e21_V_per_m2": 82.6, "asymmetry": 0.09, "Vzz_axis": "towards a neighbouring C", "isotope": "79Br", "quadrupole_coupling_size_MHz": 616, "highest_NQR_line_MHz": 309}}}, "ground_state": {"method": "r²SCAN+rVV10", "program": "dft", "energy_above_hull_meV_per_atom": 415, "magnetic_order": "none"}, "notes_on_the_results": {"notes": ["In 10²¹ V/m², Vzz comes out as +5.04 (asymmetry 0.97) at Pd. That isn't given as a value, since it's what is left of large parts that cancel, on which our codes have disagreed.", "By Löwdin's projections, Br5's p orbital along the axis of Vzz holds 1.13 electrons, and the two across it 1.93 each on average; Br6's p orbital along the axis of Vzz holds 1.15 electrons, and the two across it 1.94 each on average; Br9's p orbital along the axis of Vzz holds 1.14 electrons, and the two across it 1.93 each on average. These counts move charge from anions to cations, so they compare only between sites with like neighbours, and to about 0.03 electron. In our tests such counts followed large changes of a gradient, but not always those of about 10%.", "Where the asymmetry is near 1, Vzz's sign and axis say little."]}, "run_times": {"this_property": ["r²SCAN+rVV10 single point with electric field gradients (76 atoms, 40 k-points): 80 s on 16 vCPUs (Intel Xeon).", "r²SCAN+rVV10 single point (76 atoms, 40 k-points): 2.5 min on 16 vCPUs (Intel Xeon).", "Together these used 62 vCPU-minutes."]}}